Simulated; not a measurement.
{"formula": "Sr8InAl2", "space_group": "Immm", "property": "plasma frequency and Fermi velocity", "method": {"name": "r²SCAN", "program": "The DFT code and BoltzTraP2 26.3.1", "known_error": "In our tests on 28 metals, its plasma frequencies missed the measured ones by 13% in the median and were mostly too high, most of all in the magnets Fe and FeSn, at 1.7 and 2.6 times the measured."}, "notes": ["BoltzTraP2 interpolated the bands from 249 irreducible k-points. The sums over the Fermi surface are at 300 K, without spin–orbit coupling. The plasma frequency is Drude's, unscreened. All electrons are taken to have one mean free path λ, which isn't calculated. Correlations that make electrons heavier are left out.", "These are the figures of the magnetic order that is given, and can change much with that order."], "caution": "The crystal's structure or ground state is in some doubt; see the notes after the results.", "values": {"plasma_frequency_eV": 1.45, "rms_fermi_velocity_1e5_m_per_s": 2.84, "resistivity_times_mean_free_path_1e-16_ohm_m2": 72.7, "lowest_plasma_frequency_eV": 1.2, "highest_plasma_frequency_eV": 1.6, "resistivity_times_mean_free_path_along_best_axis_1e-16_ohm_m2": 57.9, "resistivity_times_mean_free_path_along_worst_axis_1e-16_ohm_m2": 97.1, "spin_polarisation_of_current_percent": 13}, "structure": {"cell": {"a": 5.652, "b": 8.928, "c": 17.025}, "sites": [["Sr", "4g", 0, 0.3035, 0], ["Sr", "4i", 0, 0, 0.1496], ["Sr", "8l", 0, 0.2196, 0.3416], ["In", "2b", 0, 0.5, 0.5], ["Al", "4j", 0.5, 0, 0.3115]], "relaxed_in": "r²SCAN", "starting_structure": "a calculated one from the Alexandria database"}, "ground_state": {"method": "r²SCAN", "program": "dft", "energy_above_hull_meV_per_atom": 88, "magnetic_order": "ferromagnetic", "kind_of_order_is_decided_in_this_method": false}, "notes_on_the_results": {"notes": ["The plasma frequency is 1.60 eV along a, 1.52 along b and 1.20 along c, with a root mean square of 1.45.", "The resistivity times λ is 57.9 × 10⁻¹⁶ Ω m² along a, 72.9 along b and 97.1 along c, with a harmonic mean of 72.7.", "The mean plasma frequency is 1.09 eV for the majority spin and 0.95 eV for the minority spin, which add in squares. In these sums the two spins have 0.26 and 0.13 states per eV and atom, with root-mean-square velocities of 2.61 and 3.24 × 10⁵ m/s. With one relaxation time, the current's spin polarisation is 13%, in favour of the majority spin.", "The remaining notes are on the crystal's structure and ground state.", "The magnetic order is undecided, since a rougher run with opposed spins, which are slight within the atomic spheres, ended near or below parallel spins and wasn't followed up. DFT often gives a metal weak moments that the real one lacks, so this one's may not be real."]}, "run_times": {"this_property": ["r²SCAN single point with band energies, 5 runs (11 atoms, 192 k-points, spin-polarised): from 46 s (bands at 42 k-points) to 2.4 min (bands at 320 k-points) on 16 vCPUs, summing to 6.0 min.", "BoltzTraP2, band interpolation and Boltzmann transport, 3 runs (11 atoms, 18 bands): from 3 s (42 irreducible k-points) to 5 s (249 irreducible k-points) on 4 vCPUs (AMD EPYC), summing to 11 s.", "Together these used 97 vCPU-minutes."]}}